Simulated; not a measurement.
{"formula": "SrBi6O4(PO4)4", "space_group": "P-1", "property": "refractive index and optical absorption", "method": {"name": "r²SCAN by independent particles, moved to HSE06's gap, without excitons, local fields, phonons or spin–orbit coupling", "program": "dft", "known_error": "In our tests on 54 crystals with direct gaps over 1.2 eV, it missed the refractive index measured below the gap by 3% on average, while Abbe numbers were about a quarter too high, and absorption near the edge was often only half the measured."}, "notes": ["If p, d or f levels of Bi form a band edge, spin–orbit coupling mixes them, which can brighten a weak or forbidden transition, though not one that parity forbids, and can shrink the spread between polarisations.", "The onsets share the error of HSE06's gap. In our tests on 56 compounds of Tl, Pb or Bi, HSE06 without spin–orbit coupling missed the measured gap by 0.5 eV on average, and was usually too wide.", "Coordinates of k are in the reciprocal axes of the conventional cell.", "The remaining notes are on the crystal's structure and ground state.", "With spin–orbit coupling a gap in r²SCAN is usually too narrow, so it needn't be nearer the real one than the gap without."], "caution": "Some of these results are doubtful; see the notes after them.", "values": {"refractive_index_at_long_wavelengths": 2.01, "electronic_permittivity": 4.04, "refractive_index_at_589_nm": 2.06, "refractive_index_at_589_nm_by_polarisation": {"at 31° from b": 2.02, "at 61° from c": 2.07, "at 33° from c": 2.07}, "birefringence_at_long_wavelengths": 0.046, "birefringence_at_589_nm": 0.051, "abbe_number": 32, "onset_of_direct_absorption_at_1_per_μm_eV": 5.02, "onset_above_band_gap_eV": 0.09, "onset_of_direct_absorption_at_10_per_μm_eV": 5.23, "direct_absorption_at_589_nm_per_μm": 0, "efficiency_of_an_ideal_solar_cell_0.5_μm_thick_by_direct_absorption_percent": 0.0}, "structure": {"cell": {"a": 6.979, "b": 7.625, "c": 9.215, "alpha": 107.25, "beta": 93.22, "gamma": 112.18}, "sites": [["Sr", "1a", 0, 0, 0], ["Bi", "2i", 0.1941, 0.6954, 0.6731], ["Bi", "2i", 0.3322, 0.1262, 0.5102], ["Bi", "2i", 0.4352, 0.7892, 0.0837], ["P", "2i", 0.0475, 0.2684, 0.7581], ["P", "2i", 0.3456, 0.3982, 0.2576], ["O", "2i", 0.0477, 0.7891, 0.4142], ["O", "2i", 0.1228, 0.8269, 0.1556], ["O", "2i", 0.1288, 0.261, 0.2782], ["O", "2i", 0.1493, 0.5005, 0.8333], ["O", "2i", 0.2123, 0.1779, 0.76], ["O", "2i", 0.3226, 0.9057, 0.9011], ["O", "2i", 0.353, 0.3261, 0.0844], ["O", "2i", 0.3737, 0.6196, 0.314], ["O", "2i", 0.4449, 0.9702, 0.6343], ["O", "2i", 0.4805, 0.6218, 0.6457]], "relaxed_in": "r²SCAN", "starting_structure": "a measured one from the Crystallography Open Database"}, "ground_state": {"method": "r²SCAN", "program": "dft", "energy_above_hull_meV_per_atom": 0, "magnetic_order": "none"}, "notes_on_the_results": {"notes": ["Every transition is moved up by 0.80 eV, which makes the least direct gap 5.01 eV, as in HSE06. The band gap in HSE06 is 4.93 eV, and without phonons nothing is absorbed between the two.", "The transition across r²SCAN's least direct gap, at a point near k = (−0.16, 0.09, 0.05), is weak: its Kane energy 2|p|²/m is 0.19 eV, as a mean over polarisations. The first transition at that point whose mean Kane energy is 1 eV or more lies 1.09 eV higher.", "Some polarisation reaches 1 per μm at 5.01 eV, and at 5.10 eV all of them do, a spread of 0.09 eV. The first polarisation lies at 28° from b and the last at 44° from a, 83° apart.", "Up to 12 eV, the mean ε₂, smoothed, has a peak of 6.9 at 7.9 eV.", "Spin–orbit coupling, which is left out, narrows the least direct gap by 0.55 eV, and may move the onsets by as much.", "The remaining notes are on the crystal's structure and ground state.", "Without spin–orbit coupling, a wide gap in r²SCAN of an oxide of Bi is typically within about 10% of the measured edge of absorption."]}, "run_times": {"this_property": ["HSE06 single point with band energies (31 atoms, 18 k-points, bands at 4 k-points): 44 s on 16 vCPUs (AMD EPYC).", "r²SCAN single point with independent-particle optics, 2 runs (31 atoms, 48 k-points): 19 s (1 k-point for the optics, 58 empty bands) and 7.0 min (97 empty bands) on 16 vCPUs (AMD EPYC).", "Together these used 2.1 vCPU-hours."]}}